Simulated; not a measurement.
{"series": "Ions by the loss of Me from InMe₃₋ₙClₙ, in the gas", "what_changes": "the number of Me ligands that Cl replaces, n", "about": "These values are gathered from the members' own records, and the series may have further members that aren't given here. A pair of members is compared in the methods that have both. The methods disagree on it if two put it in opposite orders, each by more than any stated margin, and it's otherwise too close to tell if one is within that margin. Signs are counted likewise. A percentage is null where the mean size is within the margin. Agreement between methods doesn't show that they're right.", "quantities": [{"quantity": "the threshold at 0 K of dissociative attachment, with the electron on what is lost, in eV", "methods_and_checks": ["A threshold is the least energy that an electron has to bring for the parts at rest, with no barrier or resonance calculated, and a negative one means that the step gives out energy. Single points in PySCF, in a triple-zeta basis with diffuse functions (quadruple zeta for CCSD(T)), on ωB97X-D3(BJ) structures, with a shared spin–orbit shift and, unless the value is vertical, zero-point energy. A member may never have been made. Each ion has the lowest form that any start reached. Other isomers weren't searched for, and may lie lower. Thresholds of attachment aren't checked against measurements."], "members": [{"member": "e⁻ + InMe3 → InMe2 + CH3⁻", "ωB97M-V": 2.68, "PBE0-D3(BJ)": 2.67, "r²SCAN-D4": 2.55, "B2GP-PLYP-D3(BJ)": 2.67, "CCSD(T)": 2.66}, {"member": "e⁻ + InMe2Cl → InMeCl + CH3⁻", "ωB97M-V": 2.65, "PBE0-D3(BJ)": 2.63, "r²SCAN-D4": 2.51, "B2GP-PLYP-D3(BJ)": 2.64, "CCSD(T)": 2.62}, {"member": "e⁻ + InMeCl2 → InCl2 + CH3⁻", "ωB97M-V": 2.65, "PBE0-D3(BJ)": 2.64, "r²SCAN-D4": 2.53, "B2GP-PLYP-D3(BJ)": 2.66, "CCSD(T)": 2.64}], "agreement": {"margin": 0.05, "all methods": {"on_each_member's_sign": {"agree": 3, "disagree": 0}, "on_each_pair's_order": {"agree": 0, "disagree": 0, "too_close_to_tell": 3}}, "PBE0-D3(BJ) against ωB97M-V": {"on_each_member's_sign": {"agree": 3, "disagree": 0}, "on_each_pair's_order": {"agree": 0, "disagree": 0, "too_close_to_tell": 3}, "mean_difference": -0.0133, "mean_absolute_difference_as_percent_of_the_mean_size": 0.5, "mean_absolute_difference_in_changes_between_members_as_percent_of_their_mean_size": null}, "r²SCAN-D4 against ωB97M-V": {"on_each_member's_sign": {"agree": 3, "disagree": 0}, "on_each_pair's_order": {"agree": 0, "disagree": 0, "too_close_to_tell": 3}, "mean_difference": -0.13, "mean_absolute_difference_as_percent_of_the_mean_size": 4.9, "mean_absolute_difference_in_changes_between_members_as_percent_of_their_mean_size": null}, "B2GP-PLYP-D3(BJ) against ωB97M-V": {"on_each_member's_sign": {"agree": 3, "disagree": 0}, "on_each_pair's_order": {"agree": 0, "disagree": 0, "too_close_to_tell": 3}, "mean_difference": -0.00333, "mean_absolute_difference_as_percent_of_the_mean_size": 0.4, "mean_absolute_difference_in_changes_between_members_as_percent_of_their_mean_size": null}, "CCSD(T) against ωB97M-V": {"on_each_member's_sign": {"agree": 3, "disagree": 0}, "on_each_pair's_order": {"agree": 0, "disagree": 0, "too_close_to_tell": 3}, "mean_difference": -0.02, "mean_absolute_difference_as_percent_of_the_mean_size": 0.8, "mean_absolute_difference_in_changes_between_members_as_percent_of_their_mean_size": null}}}, {"quantity": "the threshold at 0 K of dissociative ionisation, in eV", "methods_and_checks": ["A threshold is the least energy that an electron has to bring for the parts at rest, with no barrier or resonance calculated, and a negative one means that the step gives out energy. Single points in PySCF, in a triple-zeta basis with diffuse functions (quadruple zeta for CCSD(T)), on ωB97X-D3(BJ) structures, with a shared spin–orbit shift and, unless the value is vertical, zero-point energy. A member may never have been made. Each ion has the lowest form that any start reached. Other isomers weren't searched for, and may lie lower. The check that follows covers only the members that are marked as within it. On 16 measured thresholds of dissociative ionisation (of halomethanes, three hydrides and three carbonyls), ωB97M-V is off by a mean of 0.25 eV (2.1%), which passes the limit of 3% that was set beforehand, as do its trends."], "members": [{"member": "e⁻ + InMe3 → InMe2⁺ + CH3 + 2 e⁻", "ωB97M-V": 8.55, "PBE0-D3(BJ)": 8.41, "r²SCAN-D4": 8.31, "B2GP-PLYP-D3(BJ)": 8.41, "CCSD(T)": 8.57}, {"member": "e⁻ + InMe2Cl → InMeCl⁺ + CH3 + 2 e⁻", "ωB97M-V": 9.62, "PBE0-D3(BJ)": 9.5, "r²SCAN-D4": 9.41, "B2GP-PLYP-D3(BJ)": 9.51, "CCSD(T)": 9.63}, {"member": "e⁻ + InMeCl2 → InCl2⁺ + CH3 + 2 e⁻", "ωB97M-V": 10.8, "PBE0-D3(BJ)": 10.71, "r²SCAN-D4": 10.64, "B2GP-PLYP-D3(BJ)": 10.74, "CCSD(T)": 10.82}], "agreement": {"margin": 0.05, "all methods": {"on_each_member's_sign": {"agree": 3, "disagree": 0}, "on_each_pair's_order": {"agree": 3, "disagree": 0}}, "PBE0-D3(BJ) against ωB97M-V": {"on_each_member's_sign": {"agree": 3, "disagree": 0}, "on_each_pair's_order": {"agree": 3, "disagree": 0}, "mean_difference": -0.117, "mean_absolute_difference_as_percent_of_the_mean_size": 1.2, "mean_absolute_difference_in_changes_between_members_as_percent_of_their_mean_size": 2.2}, "r²SCAN-D4 against ωB97M-V": {"on_each_member's_sign": {"agree": 3, "disagree": 0}, "on_each_pair's_order": {"agree": 3, "disagree": 0}, "mean_difference": -0.203, "mean_absolute_difference_as_percent_of_the_mean_size": 2.1, "mean_absolute_difference_in_changes_between_members_as_percent_of_their_mean_size": 3.6}, "B2GP-PLYP-D3(BJ) against ωB97M-V": {"on_each_member's_sign": {"agree": 3, "disagree": 0}, "on_each_pair's_order": {"agree": 3, "disagree": 0}, "mean_difference": -0.103, "mean_absolute_difference_as_percent_of_the_mean_size": 1.1, "mean_absolute_difference_in_changes_between_members_as_percent_of_their_mean_size": 3.6}, "CCSD(T) against ωB97M-V": {"on_each_member's_sign": {"agree": 3, "disagree": 0}, "on_each_pair's_order": {"agree": 3, "disagree": 0}, "mean_difference": 0.0167, "mean_absolute_difference_as_percent_of_the_mean_size": 0.2, "mean_absolute_difference_in_changes_between_members_as_percent_of_their_mean_size": 0.4}}}, {"quantity": "the threshold at 0 K of dissociative attachment, with the electron on what remains, in eV", "methods_and_checks": ["A threshold is the least energy that an electron has to bring for the parts at rest, with no barrier or resonance calculated, and a negative one means that the step gives out energy. Single points in PySCF, in a triple-zeta basis with diffuse functions (quadruple zeta for CCSD(T)), on ωB97X-D3(BJ) structures, with a shared spin–orbit shift and, unless the value is vertical, zero-point energy. A member may never have been made. Each ion has the lowest form that any start reached. Other isomers weren't searched for, and may lie lower. Thresholds of attachment aren't checked against measurements."], "members": [{"member": "e⁻ + InMe3 → InMe2⁻ + CH3", "ωB97M-V": 1.5, "PBE0-D3(BJ)": 1.44, "r²SCAN-D4": 1.25, "B2GP-PLYP-D3(BJ)": 1.39, "CCSD(T)": 1.39}, {"member": "e⁻ + InMe2Cl → InMeCl⁻ + CH3", "ωB97M-V": 0.59, "PBE0-D3(BJ)": 0.55, "r²SCAN-D4": 0.39, "B2GP-PLYP-D3(BJ)": 0.49, "CCSD(T)": 0.51}, {"member": "e⁻ + InMeCl2 → InCl2⁻ + CH3", "ωB97M-V": -0.6, "PBE0-D3(BJ)": -0.64, "r²SCAN-D4": -0.8, "B2GP-PLYP-D3(BJ)": -0.74, "CCSD(T)": -0.66}], "agreement": {"margin": 0.05, "all methods": {"on_each_member's_sign": {"agree": 3, "disagree": 0}, "on_each_pair's_order": {"agree": 3, "disagree": 0}}, "PBE0-D3(BJ) against ωB97M-V": {"on_each_member's_sign": {"agree": 3, "disagree": 0}, "on_each_pair's_order": {"agree": 3, "disagree": 0}, "mean_difference": -0.0467, "mean_absolute_difference_as_percent_of_the_mean_size": 5.2, "mean_absolute_difference_in_changes_between_members_as_percent_of_their_mean_size": 1.0}, "r²SCAN-D4 against ωB97M-V": {"on_each_member's_sign": {"agree": 3, "disagree": 0}, "on_each_pair's_order": {"agree": 3, "disagree": 0}, "mean_difference": -0.217, "mean_absolute_difference_as_percent_of_the_mean_size": 24.2, "mean_absolute_difference_in_changes_between_members_as_percent_of_their_mean_size": 2.4}, "B2GP-PLYP-D3(BJ) against ωB97M-V": {"on_each_member's_sign": {"agree": 3, "disagree": 0}, "on_each_pair's_order": {"agree": 3, "disagree": 0}, "mean_difference": -0.117, "mean_absolute_difference_as_percent_of_the_mean_size": 13.0, "mean_absolute_difference_in_changes_between_members_as_percent_of_their_mean_size": 1.9}, "CCSD(T) against ωB97M-V": {"on_each_member's_sign": {"agree": 3, "disagree": 0}, "on_each_pair's_order": {"agree": 3, "disagree": 0}, "mean_difference": -0.0833, "mean_absolute_difference_as_percent_of_the_mean_size": 9.3, "mean_absolute_difference_in_changes_between_members_as_percent_of_their_mean_size": 2.4}}}]}